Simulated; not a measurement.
{"formula": "CsBi4Te6", "space_group": "C2/m", "property": "a calculation that gave no result", "of": "a U for most anions' p and metals' d shells, and the gap", "method": {"name": "ACBN0, starting from the crystal as relaxed in r²SCAN+rVV10", "program": "The DFT code for the ground state", "in_general": "ACBN0 gives most anions' p shells and most metals' filled or filling d shells a U, from their Hartree–Fock energy, self-consistently in PBEsol without spin–orbit coupling. Its orbitals aren't orthogonalised, which can change gaps by 1 eV. A magnet starts from its ground state's order, and its orbitals' states aren't searched. On 67 crystals, four magnetic, our tests missed measured gaps by 0.5 eV on average, and by up to 2.4. Our own scripts read the gaps from them."}, "notes": ["Its times may leave out other runs that it had begun."], "structure": {"cell": {"a": 52.026, "b": 4.397, "c": 14.53, "beta": 101.23}, "sites": [["Cs", "4i", 0.0542, 0, 0.0111], ["Cs", "4i", 0.3129, 0, 0.9845], ["Bi", "4i", 0.0149, 0, 0.2931], ["Bi", "4i", 0.0404, 0, 0.6387], ["Bi", "4i", 0.1359, 0, 0.2515], ["Bi", "4i", 0.1634, 0, 0.5912], ["Bi", "4i", 0.2646, 0, 0.2431], ["Bi", "4i", 0.2873, 0, 0.5894], ["Bi", "4i", 0.3848, 0, 0.223], ["Bi", "4i", 0.4105, 0, 0.5605], ["Te", "4i", 0.0808, 0, 0.2882], ["Te", "4i", 0.1055, 0, 0.6006], ["Te", "4i", 0.1244, 0, 0.9186], ["Te", "4i", 0.2027, 0, 0.2576], ["Te", "4i", 0.2251, 0, 0.575], ["Te", "4i", 0.2393, 0, 0.8976], ["Te", "4i", 0.3242, 0, 0.2592], ["Te", "4i", 0.346, 0, 0.5721], ["Te", "4i", 0.3775, 0, 0.8881], ["Te", "4i", 0.4418, 0, 0.2182], ["Te", "4i", 0.4665, 0, 0.5345], ["Te", "4i", 0.4922, 0, 0.8523]], "relaxed_in": "r²SCAN+rVV10", "starting_structure": "a measured one from the Crystallography Open Database"}, "notes_on_the_results": {"notes": ["For this cell Octopus would need more memory than a run is given here."]}}